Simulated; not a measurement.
{"formula": "C8H4K2O4", "space_group": "P2_1/c", "property": "lattice thermal conductivity", "of": {"temperature_K": 600}, "method": {"name": "the phonons' Boltzmann equation with three-phonon, four-phonon and isotope scattering, and wave-like tunnelling between branches, on forces from r²SCAN+rVV10", "program": "The DFT code, phono3py 4.13 and FourPhonon 1.3, with our own scripts for the force constants", "known_error": "In our tests near 300 K, some in PBEsol, crystals that were too anharmonic for this method or had imaginary modes came out at 0.3 to 4 times the measured value."}, "notes": ["An element's sites are numbered in the order in which the structure lists them.", "Wavevectors q are in the reciprocal axes of the conventional cell.", "The remaining notes are on the crystal's structure and ground state.", "The gap in r²SCAN+rVV10 is typically 20 to 30% too narrow, by our tests."], "caution": "Some of these results are doubtful; see the notes after them.", "values": {"conductivity_W_per_m_K": null}, "structure": {"cell": {"a": 10.574, "b": 3.841, "c": 11.412, "beta": 114.55}, "sites": [["K", "4e", 0.1095, 0.1858, 0.1617], ["H", "4e", 0.3525, 0.7774, 0.7928], ["H", "4e", 0.4063, 0.1031, 0.6627], ["C", "4e", 0.2173, 0.714, 0.9469], ["C", "4e", 0.3635, 0.5998, 0.9748], ["C", "4e", 0.4174, 0.6543, 0.8835], ["C", "4e", 0.4476, 0.0567, 0.5916], ["O", "4e", 0.1455, 0.6646, 0.3362], ["O", "4e", 0.1745, 0.6813, 0.0344]], "relaxed_in": "r²SCAN+rVV10", "starting_structure": "a measured one from the Crystallography Open Database"}, "ground_state": {"method": "r²SCAN+rVV10", "program": "dft", "energy_above_hull_meV_per_atom": 122, "magnetic_order": "none"}, "notes_on_the_results": {"notes": ["The conductivity isn't settled, since the calculation gives its phonons a mean width of 22.3% of their frequencies, counting none as over 100%, which is too wide for the method, whose limit is 8%. That width may be the method's error, since the crystal has stiff bonds, with phonons up to 3181 cm⁻¹, and where such bonds swing, as in a molecular ion, this method can overstate four-phonon scattering. Without four-phonon scattering, whose calculated rates are unsure once they are so high, the mean width would be 3.2%. The fitted force constants give no imaginary phonon.", "The solution itself came to 1.10 W/(m K), as a mean over directions. That and the figures below may be far off, and count as no values. In our tests, crystals that were too anharmonic mostly came out at 0.4 to 0.9 times their measured conductivities, but CuI at 4 times. The force constants were fitted to the forces in 70 randomly displaced supercells, with Born charges found by perturbation theory with r²SCAN.", "By direction, the solution came to 1.43 W/(m K) along a, 0.53 along b and 1.45 along c, and its principal values are 0.53, 1.25 and 1.52. The lowest lies along b.", "The heat capacity is 2.49 MJ/(m³ K). In displacements as large as classical thermal motion's, the cubic forces are 17% of the harmonic ones. The strongest bonds set that figure, which says little of a loosely held atom. Over all the modes, most of which carry little heat, the phonons' widths are on average 22.3% of their frequencies, and would be 3.2% without four-phonon scattering. Four-phonon collisions make 64% of the scattering of those that carry the heat.", "Half of the heat is carried by phonons below 44 cm⁻¹, and nine tenths below 137, in a spectrum that reaches 3181 and whose widest gap runs from 1647 to 3161. Half is carried by free paths of over 1.8 nm, in modes that hold 0.83% of the heat capacity. Half is carried by phonons that are faster than 2.0 km/s, and half by those that live longer than 0.80 ps. These medians follow whichever modes still carry the heat, so more scattering can raise them. Those figures are of the mean over directions. In the worst one, half of the heat is carried by modes that hold 0.33% of the heat capacity, and the carriers' velocities have a median component that way of 1.6 km/s, and their lifetimes a median of 1.1 ps. In the best, those are 0.51%, 1.7 km/s and 0.76 ps.", "By frequency, in steps of 20 cm⁻¹ from zero, the shares of the heat are 11, 36, 21, 8, 8, 3, 2, 2, 2 and 1%, with 4% above 200. By branch, counted from the lowest at each wavevector, the first 6 carry 27, 25, 14, 4, 3 and 3%, and the other 102 together 24%.", "These are the 8 modes with the largest shares of the heat on this mesh of 165 wavevectors, each with its number of equivalent wavevectors, its frequency, speed and lifetime, and their joint share: branch 1 at q = (1/5, 1/11, 0), ×4, 23 cm⁻¹, 2.8 km/s, 2.7 ps, 4.1%; branch 3 at q = (0, 1/11, 0), ×2, 29 cm⁻¹, 3.6 km/s, 2.2 ps, 3.5%; branch 2 at q = (1/5, 1/11, 0), ×4, 27 cm⁻¹, 2.6 km/s, 2.3 ps, 3.3%; branch 2 at q = (1/5, 0, 0), ×2, 15 cm⁻¹, 2.5 km/s, 4.9 ps, 3.0%; branch 2 at q = (1/5, 0, −1/3), ×2, 27 cm⁻¹, 3.2 km/s, 1.9 ps, 2.9%; branch 1 at q = (1/5, 0, 0), ×2, 12 cm⁻¹, 1.9 km/s, 8.2 ps, 2.7%; branch 3 at q = (1/5, 1/11, 0), ×4, 47 cm⁻¹, 4.6 km/s, 0.63 ps, 2.7%; branch 2 at q = (0, 1/11, 0), ×2, 19 cm⁻¹, 2.4 km/s, 3.9 ps, 2.7%. The modes nearest Γ also stand for the longer waves that the mesh misses, so their shares, and those of the lowest frequencies, depend on the mesh. The four-phonon rates are sampled at random, so the lifetime and share of a mode that is scattered mostly that way can be far off.", "It would be 46% higher without four-phonon scattering, the same with one isotope of each element, and the same by relaxation times, which treat every collision as resisting the flow. Tunnelling between modes gives 84% of it, or 0.93 W/(m K), which is left out of the shares of the heat above. Our own correction for the longest sound waves, which phono3py's mesh samples poorly, gives 2% of the conductivity. In grains of 100 nm, whose walls scatter every phonon, it is 1.10 W/(m K), or 100% as much. That includes 0.93 W/(m K) of tunnelling, which was calculated again with the walls' scattering added to the modes' widths. Of the heat in those grains, tunnelling aside, half is carried below 44 cm⁻¹ and nine tenths below 143, and the lowest three branches carry 64%. With tunnelling, the conductivity within such a grain is 1.42 W/(m K) along a, 0.53 along b and 1.45 along c. Tunnelling isn't calculated again for the mean values without four-phonon scattering and with one isotope of each element, but is held at 0.93 W/(m K).", "By the fitted force constants, the lowest optical mode at Γ is 53 cm⁻¹, moving the atoms mostly along b, with 46% of its kinetic energy on K, 38% on O (19% on O1 and 19% on O2) and 16% on C (11% on C1); and the lowest mode of the waves that double the cell, at q = (1/2, 0, 0), is 32 cm⁻¹, moving the atoms mostly along b, with 52% of its kinetic energy on C (14% on C3 and 14% on C4), 25% on K and 21% on O (11% on O2). Under 40 cm⁻¹ the fit can be off by tens of cm⁻¹, and can hide a weak instability. A mode can be low because its atoms are heavy, so these shares needn't show which atom is held most loosely.", "At 600 K its phonons are strongly damped. Heat then also shifts their frequencies, which is left out, and can change the value by a third or more. The widths and the four-phonon share may be too high, and the conductivity too low, since the crystal has stiff bonds, with phonons up to 3181 cm⁻¹, and where such bonds swing, as in a molecular ion, this method can overstate four-phonon scattering. Hydrogen's zero-point motion is large, and its effect on the force constants is left out. In our test, r²SCAN gave LiH 1.5 times its measured conductivity, and NaH 3 times a pressed pellet's.", "A separate calculation of its harmonic spectrum, by frozen waves, found no imaginary mode at its own wavevectors."]}, "run_times": {"this_property": ["Drawing of randomly displaced supercells: 4 s on 4 vCPUs (Intel Xeon).", "r²SCAN+rVV10 single point, 74 runs: from 7 s (180 atoms, 1 k-point) to 34 s (180 atoms, 2×2×2 k-mesh) on 16 vCPUs (AMD EPYC), summing to 16 min.", "r²SCAN DFPT permittivity and Born charges with their ground state (36 atoms, 24 k-points, further k-points of its own for the field's response): 22 s on 16 vCPUs (AMD EPYC).", "phono3py and FourPhonon, phonon Boltzmann transport with three-phonon scattering and randomly sampled four-phonon processes, after a fit of force constants to given forces (36 atoms, 165 three-phonon q-points): 16 min on 16 vCPUs (AMD EPYC).", "Together these used 8.6 vCPU-hours."]}}